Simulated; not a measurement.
{"formula": "NiAuZn", "space_group": "P2_1/m", "property": "Mössbauer parameters", "of": {"nucleus": "197Au"}, "method": {"name": "r²SCAN", "program": "dft", "known_error": "Those of linear gold(I) were 11 to 38% too small, and those of square-planar gold(III) up to 1.9 mm/s off, most of all where the measured one is near zero."}, "notes": ["Spin–orbit coupling is left out, which can move the gradients at and beside Au. In our tests it moved some heavy elements' by next to nothing, and Bi's in Bi₂Se₃ by over half."], "values": {"sites": {"Au": {"isomer_shift_mm_per_s": null, "quadrupole_splitting_mm_per_s": 0.97, "Vzz_1e21_V_per_m2": 8.87, "asymmetry": 0.4, "Vzz_axis": "along a"}}}, "structure": {"cell": {"a": 3.733, "b": 3.873, "c": 6.03, "beta": 107.82}, "sites": [["Ni", "2e", 0.2479, 0.25, 0.496], ["Au", "2e", 0.9082, 0.25, 0.8208], ["Zn", "2e", 0.6071, 0.25, 0.2115]], "relaxed_in": "r²SCAN", "starting_structure": "a calculated one from the Alexandria database"}, "ground_state": {"method": "r²SCAN", "program": "dft", "energy_above_hull_meV_per_atom": 36, "magnetic_order": "none"}, "notes_on_the_results": {"notes": ["The parameters are for atoms at rest. Velocities are for the γ ray of 77.3 keV. The splitting has the sign of eQVzz, for the ground level's tabulated quadrupole moment Q of +547 mb (Stone, IAEA, INDC(NDS)-0833, 2021).", "At Au the isomer shift comes out as +2.38 mm/s.", "By Löwdin's projections in the DFT code, Au's d orbitals hold 9.75 electrons, and dxy + dx²−y² − (dxz + dyz)/2 − dz² is −0.01, with z along the axis of Vzz. These counts move charge from anions to cations, so they compare only between sites with like neighbours, and to about 0.03 electron. A positive imbalance makes Vzz more positive, but uneven p orbitals, which aren't counted, often outweigh it.", "The isomer shift is against a source in Pt, from the density at the nucleus by a straight line that is fitted to the measured shifts of 12 sites. It misses those by nearly a fifth of their range, so the shift isn't given as a value.", "The remaining notes are on the crystal's structure and ground state.", "The crystal's structure is within 0.1 Å of space group Cmcm."]}, "run_times": {"this_property": ["r²SCAN single point with electric field gradients (6 atoms, 4,500 k-points): 55 s on 16 vCPUs (Intel Xeon).", "r²SCAN single point with electric field gradients on a coarser k-mesh as a check (6 atoms, 2,244 k-points): 82 s on 4 vCPUs (Intel Xeon).", "r²SCAN single point (6 atoms, 1,078 k-points): 25 s on 4 vCPUs (AMD EPYC).", "Together these used 22 vCPU-minutes."]}}